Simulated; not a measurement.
{"film": "TiSi2", "face": "C49-TiSi₂(021)", "precursor": "Ti(CH3CH(CH3)O)4", "co_reactants": ["SiH4", "H2"], "about": "A calculated cycle of thermal atomic layer deposition (ALD), in growth on one face of the film itself, so it says nothing of nucleation on another material. Its values are calculated, and use a measurement only where they say so. The precursor and the process may never have been tried, and volatility wasn't calculated. * marks an adsorbed species, (g) a gas and (s) a solid. Formulas show which atoms are joined, and no multiple bonds.", "caveat": "In rev-vdW-DF2's tests of this slab with Cl, CO and an adatom, a finer k-mesh than the energies' moved an energy of adsorption by up to 0.010 eV (0.7%), a wider cell (where the site was the same) by 0.01 eV (0.8%), and more held layers by 0.04 eV (3.3%), where the percentages are of those energies' mean size. By rev-vdW-DF2's static energies this ending would take up more Si even at the film's Si-poor limit, so a lone fragment here binds to a face that would probably be partly covered. The solid TiSi2 of a cycle's reactions is the usual form, against which this one's static energy is -0.015 eV an atom in rev-vdW-DF2. The film is taken to be this form of the crystal, though it may grow in another, or be amorphous.", "series": ["Thermal ALD on C49-TiSi₂(021) with SiH4 and then H2, in which the metal's precursor changes", "Thermal ALD on C49-TiSi₂(021) from Ti(CH3CH(CH3)O)4, in which the co-reactant changes", "Thermal ALD from Ti(CH3CH(CH3)O)4 and SiH4 and then H2, in which the film or its face changes"], "conditions": "Ti(CH3CH(CH3)O)4 at 10 Pa for 2 s, then SiH4 at 100 Pa for 10 s, then H2 at 100 Pa for 10 s, each followed by 5 s in vacuum.", "method": {"slab": "The slab was cut from the crystal at rev-vdW-DF2's lattice (a = 3.537, b = 13.585, c = 3.572 Å), and is 8.6 Å thick, with its lowest 56% of atoms held and Si outermost. In rev-vdW-DF2 it had the lowest surface energy, by only 0.1%, of 34 endings of 9 low-index faces that aren't polar, each in its smallest cell, at chemical potentials midway between those of the film's equilibria with its two neighbouring solids.", "dft": "Plane-wave PAW DFT in our DFT code. Each adsorbed fragment and each step was calculated alone on a slab about 11 to 14 Å wide. Learned potentials proposed poses and paths, and rev-vdW-DF2 gave the structures and the adsorbates' harmonic vibrations. r²SCAN+rVV10, optB88-vdW and RPBE are single points on those. optB88-vdW is close kin to rev-vdW-DF2, so their agreement shows little. RPBE has no dispersion, and can leave a molecule unbound on those structures, which acts as a false barrier to its landing, so its kinetics means little for bulky precursors.", "network": "The steps were listed by rule: the loss of each ligand, the scissions of small fragments, chosen transfers of H and of ligands, and the ways to volatile products. A step outside that list may be faster. A metal complex or silane that any of our cycles doses is taken only in the pose in which it lands, even where a step makes it on the face. Some have a form that is lower by 0.2 to about 2 eV, so such a step can be far too slow. A larger ligand breaks down only by the one or two routes that a rough search with the learned potential PET-MAD found easiest, and takes H in one order. That choice matters: for one Ru precursor, adding other cycles' carbon fragments cut the growth 7 to 600 times, and the precursor's own deposition thousands of times.", "rates": "Harmonic transition-state theory, on the adsorbates' own modes less a saddle's lowest, with those under 50 cm⁻¹ raised to that, and ideal gases with their full entropy. There's no tunnelling, and equivalent paths count once. Diffusion and a molecule's landing in its adsorbed state are assumed to have no barrier. An atom joins or leaves a solid, with no barrier, as a bare adatom. On a flat face a lone one usually lies well above the solid, so the last ligand may leave more easily at a real step or island. A metal atom can also do so with one of the face's O, as at a kink, and in a further run with one halogen. Either can give etching, which may or may not be real. Where DFT's layers of a compound film's own elements, or of Al or Zn, gather into islands, atoms also pass straight between those and the solids, which can speed etching as well as growth, though a step's values are a lone adatom's. Other atoms first have to leave theirs.", "simulation": "Our own mean-field rate equations, with 15 sites a nm² and nothing fitted to measurements, ran from the clean face for up to 100 cycles. Residues can go on building up for thousands, so even a growth that isn't marked as still changing may later fall, or stop. By-products never return, one with a metal, Si or B but no C or H leaves no faster than its vapour pressure in that functional allows (where it isn't also a reactant, and the calculated solids and 100 Pa of O2 can make it up; RPBE's is often many powers of ten above the others', and can give false etching), and the face keeps its structure. In a cycle, residues stay on top and block the face, and a solid that their chemical potentials favour is only noted. The precursor was also run by itself, on the steps that all its cycles on this face share, and once more with its metal's carbides, nitrides, oxides and phosphides free to grow and one atomic layer of the film within reach. Any carbon of its own can also become graphite, with no barrier, in a third such run, and in no other. In those three its own O, and its N except on a nitride, are crowded as its other fragments are. No other solid has a surface of its own, so the model can miss the growth of an oxide that ends a real window. The cycles ended sooner only where they repeated exactly, or were very slow to integrate. Any others are marked as still changing if their deposit varied by over 5% plus 0.005 atoms a nm² in the last 30, unless they swing. A swing's mean can depend on the time steps. The metal and each calculated compound of the film's two elements can grow, with no barrier to nucleation or to mixing, though a bare metal atom reaches a compound only through its pure solid, and one atomic layer of the earlier film can react in each cycle, or in the whole of a reactant's run by itself. Many windows rest on that depth. Si or B that nothing takes up stays adsorbed, so its dose limits itself by assumption. Bare foreign adatoms that are under 1e-20 a site name no solid, unless the face also holds islands of them, or bare carbon chains.", "crowding": "A fragment's binding weakens as in DFT's layers of it, or of one with the same two or more atoms other than H, and steeply beyond the densest, which a small cell can make too sharp for a large ligand. Any other, and NH3, is raised by the layer's spreading pressure times its van der Waals footprint, and if it's volatile by at most its binding. Any attraction in DFT's layers is left out, unless single atoms gather into islands. A gas with a calculated vapour pressure counts as volatile above 1e-4 Pa, a sharp switch that can itself start or stop the growth. Only this cycle's own layers lend their curves, so another cycle on this face may crowd the same fragment differently. A molecule that may lie on top of the layer takes almost no room, so one that evaporates slowly can pile up past a layer. A metal complex's saddle is raised as its reactants are, and any other by the mean of its two sides. There are no hydrogen bonds between unlike species, so NH3 and H2O are hindered too much. In 5678 of our rev-vdW-DF2 calculations of a fragment or a saddle in a layer of another, made after this rule was chosen, the mean rise was 0.52 eV, and 0.80 eV by this rule, whose mean error was 0.50 eV (77% of the rises' mean size). 40% of those layers were of O, CO, Cl or F, and 75% on pure metals. A full layer can jam, since a step's products need their whole size in it, which can give a false lack of growth. Growth can be very sensitive to those sizes: making one residue 7% smaller cut one cycle's a hundredfold, and giving fragments that differ only in H their own sizes, in place of one, moved some onsets by over 200 K, in several functionals alike. The model also assumes that H crowds only H, that bare metal atoms crowd only each other, that a co-reactant's own O, N, halogen, Si, B, Al or Zn species crowd only each other (but for O beside a halide or oxide precursor), and that all the rest crowd each other. In DFT's layers those groups do crowd each other. The assumption stands in for a real layer's defects and for reactions on top of it, so the groups' amounts can add up to more than a real face holds. One further run has a single group. Where a layer was calculated in two cells, and its lone fragment binds more strongly in the wider one than in the narrower, that gain is left out, as is any smaller repulsion."}, "checks_against_measurements": ["This model missed our pass mark against published processes (70% of each outcome right, and temperatures within 50 K, better than guessing their median and 75% in order). So did an earlier version, whose cases guided its changes. It ran at its own doses, on flat faces, and is fitted to no case, but wasn't built blind to any. Growth counted, self-limited or not, at any temperature that the paper tried, unless one foreign solid stayed favoured. The figures are rev-vdW-DF2's. Its new cases are too few for a pass. Of 6 processes that grew the metal, it grew it in 3, but all of those are just old cases with one more dose. In 6 that grew an oxide or a nitride, it grew no metal, but nothing else either. For 7 precursors, its temperatures of decomposition were a mean 219 K from the published ones (42% of the absolute temperature; +162 K with its sign), or 120 K (23%; +40 K) if their carbon can become graphite, against 85 K for guessing their median. Many of the published ones are only upper bounds, and one is disputed. On the old cases, which are no test of the changes, it grew the metal in 19 of the 24 that did (RPBE in 4, and rev-vdW-DF2 in 2 if every adsorbate crowds every other), and wrongly in 3 of the 11 that didn't. It was off by 78 K (16%; +58 K) in 18 lowest reported temperatures of growth, against 47 K for guessing, and by 267 K (50%; +255 K) in 8 of decomposition, or 126 K (24%; +37 K) with graphite, against 86 K. Temperatures outside 50 to 650 °C count as those ends, and without graphite 9 of the 15 precursors didn't decompose below 650 °C. Most of the processes that grew the metal burn the ligands of Ru, Rh or Ir, and none confirms the model's growth from a chloride, or of a silicide or an aluminide.", "The model also missed our pass mark on published processes for Co, Cu, Ni, Pt, W and four nitrides, with no silicide or aluminide among them. They were listed beforehand, but the model was then changed after runs on closely related cycles, and a few weren't calculated. In rev-vdW-DF2 it grew the metal in 13 of 15 that did (7 if every adsorbate crowds every other, and 4 in RPBE), though two of those were only a Cu precursor's own decomposition. The count stayed at 13 until more of nitrogen's steps were added, which made it 14, but that came after these results had been seen, so the gain is no test. It grew the metal in just 2 of 12 more that had been set aside as poorer tests. It grew a conducting nitride in 2 of 10 that did, and only from 450 °C. Of 28 that gave an oxide, another nitride or nothing, it wrongly grew the conductor in 11 (4 with that crowding), and nothing in 14. With O₂ or O₃ as the only co-reactant, all 12 processes of Co, Cu, Ni and W really gave oxides, but it gave the metal in 7. It was off by a mean 122 K (23% of the absolute temperature; +89 K with its sign) in 11 lowest reported temperatures of growth, most of all on the nitrides, against 79 K for guessing their median. In 11 temperatures of decomposition, many only bounds and none on Cu or Ni, it was off by 264 K (51%; +264 K), or 135 K (26%; +84 K) with graphite, against 66 K. Those figures count as 650 °C the 2 that didn't grow below that, and the 7 that didn't decompose (1 with graphite).", "Against the tabulated enthalpies of 26 whole reactions of 12 precursors (halides, carbonyls and RuO₄), for each molecule of precursor, the mean absolute error was 1.57 eV (47% of the mean size) in rev-vdW-DF2, 1.59 (47%) in r²SCAN+rVV10, 1.94 (57%) in optB88-vdW and 1.76 (52%) in RPBE. Every one was too far uphill in every method, so the methods' spread doesn't show this error. VASP repeated three of them in all but RPBE, and was a further 0.05 to 0.36 eV uphill (2% to 13% of the error). In rev-vdW-DF2, 93 differences between them of over 0.3 eV (5.1 on average) were 15% off, and 95% had the right sign. So rev-vdW-DF2 missed our pass mark (0.5 eV and 15%). For 3 that burn two precursors' ligands, the mean absolute error was 5.53 eV (8.9% of the mean size) in rev-vdW-DF2, 4.46 (7.1%) in r²SCAN+rVV10, 5.67 (9.1%) in optB88-vdW and 4.88 (7.8%) in RPBE. So rev-vdW-DF2 missed our pass mark (the same).", "Against 15 barriers of small molecules on Ru, Rh, Ir and NiAl, derived from measurements (three are those of functionals that match molecular beams, one of them RPBE), the mean absolute error was 0.41 eV (46% of the mean size) in rev-vdW-DF2, 0.50 (55%) in r²SCAN+rVV10, 0.35 (39%) in optB88-vdW and 0.16 (18%) in RPBE. On average rev-vdW-DF2 put the 7 from the gas 0.56 eV (77%) too low, the 5 splittings on the surface 0.29 eV (31%) too low and the 3 recombinations 0.28 eV (22%) too high. In rev-vdW-DF2, 29 differences between them of over 0.2 eV (0.87 on average) were 58% off, and 86% had the right sign. So rev-vdW-DF2 missed our pass mark (0.2 eV and 25%, with differences under 50% off and 85% right in sign). RPBE met it. Trends between faces are barely tested. No measured case had a halogen, a precursor or a large ligand, or was on Mo or a silicide.", "Against 9 binding energies of H, O and small molecules on Ru, Rh and Ir, derived from measurements, the mean absolute error was 0.33 eV (29% of the mean size) in rev-vdW-DF2, 0.49 (43%) in r²SCAN+rVV10, 0.33 (29%) in optB88-vdW and 0.29 (25%) in RPBE. In rev-vdW-DF2, all of them were too strong. RPBE's error is mostly that of NH₃ and two alkanes, which it binds too weakly or not at all. In rev-vdW-DF2, 7 differences between them of over 0.2 eV (0.61 on average) were 25% off, and 100% had the right sign. So rev-vdW-DF2 missed our pass mark (0.2 eV and 25%, with differences under 50% off and 85% right in sign). Trends between faces are barely tested. No measured case had a halogen, a precursor or a large ligand, or was on Mo or a compound."], "this_network": {"fragments": 58, "steps": {"with a saddle": 83, "with an estimated top": 2, "dropped, since a fragment of theirs falls apart by itself": 1}, "layers": 15}, "how_steps_are_given": "Each functional's list is the reaction energy and the barrier (electronic, in eV), and log10 of the rate constant per second at 200, 300 and 400 °C. All are for the bare face, and count from reactants that lie apart, so crowding changes them. A rate is the constant times each reactant's coverage, and a landing's is for one site at its dose's pressure. The bonds and the prefactor are rev-vdW-DF2's, and the prefactor goes with the electronic barrier at 300 °C. The lists of fastest steps rank only scissions, chosen transfers and desorption, and not additions or most other reverse steps, which may be faster.", "cycle": {"simulation": "rev-vdW-DF2's at 400 °C", "outcome": "no growth of TiSi2, with solid SiC favoured; the precursor by itself deposits more if its residues can form TiC", "route": "A closed route for one unit of film, which doesn't run at any useful rate. It's pieced together from the commonest steps in any of that simulation's cycles, with a preference for taking up a co-reactant and for ordinary by-products. On balance this route takes up no H2.", "net": {"reaction": "Ti(CH3CH(CH3)O)4(g) + 2 SiH4(g) → TiSi2(s) + 4 CH3C(CH3)O(g) + 6 H2(g)", "electronic energy, and free energy at 200, 300 and 400 °C with each gas at 1 bar, in eV": {"rev-vdW-DF2": [5.15, -0.34, -1.31, -2.3], "r²SCAN+rVV10": [5.82, 0.33, -0.65, -1.63], "optB88-vdW": [5.75, 0.27, -0.71, -1.69], "RPBE": [4.39, -1.1, -2.07, -3.05]}, "agreement": "The functionals agree on the sign at 300 °C, where they differ by up to 1.42 eV, or 120% of its mean size.", "by_other_methods": {"about": "Enthalpy at 298 K, partly from measurement. The gases and the solid's free atoms are in each method, in Gaussians, with rev-vdW-DF2's vibrations. The atoms condense by their elements' measured enthalpies of sublimation (CRC Handbook, 2000), and a compound forms from its elements in rev-vdW-DF2. It has no spin–orbit coupling, whose lowering of a heavy atom would put deposition further downhill. No rate or simulation uses it. Against the tabulated enthalpies of 12 reductions of gaseous halides and oxides by H₂, the mean absolute error was 0.46 eV (20% of the mean size) in ωB97M-V, 0.55 (23%) in ωB97M(2) and 0.35 (15%) in CCSD(T). So ωB97M-V missed our pass mark (0.5 eV and 15%). On the 26 reactions by which the slabs' methods were checked, the mean absolute error was 0.72 eV (21% of the mean size) in ωB97M-V, 0.85 (25%) in ωB97M(2) and 0.32 (9.4%) in CCSD(T). On the 3 that burn ligands, the mean absolute error was 1.68 eV (2.7% of the mean size) in ωB97M-V, 1.68 (2.7%) in ωB97M(2) and 0.32 (2.1%) in CCSD(T) (on the 1 that gave a value). No scored case had Rh or Ir.", "enthalpy_at_25_°C_eV": {"ωB97M-V": 4.02, "ωB97M(2)": 4.38}}}, "doses": [{"dose": "Ti(CH3CH(CH3)O)4", "sum": "Ti(CH3CH(CH3)O)4(g) + 2 Si* → TiSi2(s) + 4 CH3C(CH3)O(g) + 2 H2(g)", "steps": [{"step": "Ti(CH3CH(CH3)O)4(g) → Ti(CH3CH(CH3)O)4*", "rev-vdW-DF2": [-1.84, 0.0, 3.7, 3.6, 3.6], "r²SCAN+rVV10": [-2.12, 0.0, 3.7, 3.6, 3.6], "optB88-vdW": [-2.02, 0.0, 3.7, 3.6, 3.6], "RPBE": [0.65, 0.65, -12.5, -11.0, -10.0]}, {"step": "Ti(CH3CH(CH3)O)4* → Ti(CH3CH(CH3)O)3* + CH3CH(CH3)O*", "rev-vdW-DF2": [-0.75, 0.31, 9.8, 10.4, 10.8], "r²SCAN+rVV10": [-0.82, 0.37, 9.2, 9.9, 10.4], "optB88-vdW": [-0.66, 0.31, 9.8, 10.3, 10.7], "RPBE": [-0.7, 0.23, 10.7, 11.1, 11.4], "bonds_at_the_saddle": "Ti–O 2.93 Å", "log10_prefactor": 13.1}, {"step": "Ti(CH3CH(CH3)O)3* → Ti(CH3CH(CH3)O)2* + CH3CH(CH3)O*", "rev-vdW-DF2": [-0.58, 0.46, 7.7, 8.5, 9.2], "r²SCAN+rVV10": [-0.56, 0.49, 7.3, 8.2, 8.9], "optB88-vdW": [-0.6, 0.43, 7.9, 8.8, 9.3], "RPBE": [-0.32, 0.29, 9.5, 10.0, 10.4], "bonds_at_the_saddle": "Ti–O 2.94 Å", "log10_prefactor": 12.5}, {"step": "Ti(CH3CH(CH3)O)2* → Ti(CH3CH(CH3)O)* + CH3CH(CH3)O*", "rev-vdW-DF2": [-0.22, 0.53, 7.8, 8.8, 9.5], "r²SCAN+rVV10": [-0.31, 0.4, 9.1, 9.9, 10.4], "optB88-vdW": [-0.13, 0.59, 7.1, 8.2, 9.0], "RPBE": [-0.48, 0.0, 13.0, 13.1, 13.1], "bonds_at_the_saddle": "Ti–O 2.75 Å", "log10_prefactor": 13.4}, {"step": "Ti(CH3CH(CH3)O)* → Ti(CH3C(CH3)O)* + H*", "rev-vdW-DF2": [0.27, 0.94, 4.4, 5.9, 6.9], "r²SCAN+rVV10": [0.22, 0.97, 4.1, 5.6, 6.7], "optB88-vdW": [0.31, 0.99, 3.8, 5.4, 6.5], "RPBE": [0.6, 1.23, 1.3, 3.3, 4.7], "bonds_at_the_saddle": "C–H 2.03 Å", "log10_prefactor": 14.1}, {"step": "Ti(CH3C(CH3)O)* → Ti* + CH3C(CH3)O*", "rev-vdW-DF2": [0.7, 1.3, -1.5, 0.9, 2.6], "r²SCAN+rVV10": [0.75, 1.32, -1.8, 0.7, 2.4], "optB88-vdW": [0.69, 1.31, -1.6, 0.8, 2.5], "RPBE": [0.95, 1.3, -1.5, 0.9, 2.6], "bonds_at_the_saddle": "Ti–O 3.27 Å", "log10_prefactor": 12.3}, {"step": "CH3CH(CH3)O* → CH3C(CH3)O* + H*", "times": "3", "rev-vdW-DF2": [0.51, 1.58, -2.1, 0.6, 2.5], "r²SCAN+rVV10": [0.58, 1.72, -3.6, -0.6, 1.5], "optB88-vdW": [0.53, 1.61, -2.4, 0.3, 2.3], "RPBE": [0.68, 1.56, -1.9, 0.7, 2.6], "bonds_at_the_saddle": "C–H 1.60 Å", "log10_prefactor": 14.5}, {"step": "CH3C(CH3)O* → CH3C(CH3)O(g)", "times": "4", "rev-vdW-DF2": [1.5, 1.5, 3.4, 6.1, 7.9], "r²SCAN+rVV10": [1.57, 1.57, 2.7, 5.5, 7.4], "optB88-vdW": [1.57, 1.57, 2.7, 5.5, 7.4], "RPBE": [0.41, 0.41, 13.0, 13.1, 13.1], "log10_prefactor": 19.3}, {"step": "2 H* → H2*", "times": "2", "note": "Its top is the highest of several saddles.", "rev-vdW-DF2": [0.77, 0.95, 3.6, 5.5, 6.8], "r²SCAN+rVV10": [0.99, 1.16, 1.5, 3.7, 5.3], "optB88-vdW": [0.72, 0.92, 4.0, 5.9, 7.1], "RPBE": [0.57, 0.84, 4.9, 6.5, 7.7], "bonds_at_the_saddle": "H–H 0.77 Å", "log10_prefactor": 13.9}, {"step": "H2* → H2(g)", "times": "2", "rev-vdW-DF2": [0.05, 0.05, 11.1, 11.0, 11.0], "r²SCAN+rVV10": [0.04, 0.04, 11.2, 11.1, 11.0], "optB88-vdW": [0.06, 0.06, 11.0, 10.9, 10.9], "RPBE": [-0.01, 0.0, 11.7, 11.5, 11.4], "log10_prefactor": 11.5}, {"step": "Ti* → Ti(s)", "reaction_energy_eV": {"rev-vdW-DF2": 0.47, "r²SCAN+rVV10": 0.6, "optB88-vdW": 0.43, "RPBE": 0.49}}, {"step": "1/2 Ti(s) + Si* → 1/2 TiSi2(s)", "times": "2", "reaction_energy_eV": {"rev-vdW-DF2": -0.81, "r²SCAN+rVV10": -0.82, "optB88-vdW": -0.71, "RPBE": -0.78}}]}, {"dose": "SiH4", "sum": "2 SiH4(g) → 4 H2(g) + 2 Si*", "steps": [{"step": "SiH4(g) → SiH4*", "times": "2", "rev-vdW-DF2": [-0.22, 0.0, 5.0, 4.8, 4.7], "r²SCAN+rVV10": [-0.21, 0.0, 4.9, 4.8, 4.7], "optB88-vdW": [-0.21, 0.0, 4.9, 4.7, 4.6], "RPBE": [0.32, 0.32, -0.7, 0.1, 0.7]}, {"step": "SiH4* → SiH3* + H*", "times": "2", "rev-vdW-DF2": [-1.15, 0.08, 12.1, 12.1, 12.1], "r²SCAN+rVV10": [-1.35, 0.06, 12.3, 12.3, 12.3], "optB88-vdW": [-1.08, 0.15, 11.4, 11.5, 11.6], "RPBE": [-1.04, 0.13, 11.5, 11.7, 11.8], "bonds_at_the_saddle": "Si–H 1.80 Å", "log10_prefactor": 12.8}, {"step": "SiH3* → SiH2* + H*", "times": "2", "rev-vdW-DF2": [-0.03, 0.55, 7.9, 8.8, 9.4], "r²SCAN+rVV10": [-0.17, 0.63, 7.0, 8.1, 8.9], "optB88-vdW": [0.05, 0.58, 7.6, 8.6, 9.2], "RPBE": [0.04, 0.59, 7.4, 8.4, 9.1], "bonds_at_the_saddle": "Si–H 2.31 Å", "log10_prefactor": 13.6}, {"step": "SiH2* → SiH* + H*", "times": "2", "rev-vdW-DF2": [-0.49, 0.2, 11.7, 12.0, 12.3], "r²SCAN+rVV10": [-0.51, 0.33, 10.4, 10.9, 11.3], "optB88-vdW": [-0.42, 0.29, 10.8, 11.3, 11.6], "RPBE": [-0.53, 0.17, 12.0, 12.3, 12.5], "bonds_at_the_saddle": "Si–H 2.15 Å", "log10_prefactor": 13.8}, {"step": "SiH* → Si* + H*", "times": "2", "rev-vdW-DF2": [0.02, 0.42, 8.8, 9.5, 10.0], "r²SCAN+rVV10": [-0.03, 0.46, 8.4, 9.2, 9.7], "optB88-vdW": [-0.03, 0.39, 9.2, 9.8, 10.2], "RPBE": [0.08, 0.49, 8.1, 8.9, 9.5], "bonds_at_the_saddle": "Si–H 2.14 Å", "log10_prefactor": 13.2}, {"step": "2 H* → H2*", "times": "4", "values": "as above"}, {"step": "H2* → H2(g)", "times": "4", "values": "as above"}]}]}, "competing_reactions": {"fastest_steps_of_each_reactant_and_ligand": {"Ti(CH3CH(CH3)O)4*": [{"step": "Ti(CH3CH(CH3)O)4* → Ti(CH3CH(CH3)O)3* + CH3CH(CH3)O*", "values": "as above"}, {"step": "Ti(CH3CH(CH3)O)4* → Ti(CH3CH(CH3)O)4(g)", "rev-vdW-DF2": [1.84, 1.84, 2.6, 5.9, 8.1], "r²SCAN+rVV10": [2.12, 2.12, -0.4, 3.4, 6.0], "optB88-vdW": [2.02, 2.02, 0.7, 4.3, 6.7], "RPBE": [-0.65, 0.0, 13.0, 13.1, 13.1], "log10_prefactor": 22.1}, {"step": "Ti(CH3CH(CH3)O)4* → Ti(CH3CH(CH3)O)3(CH3C(CH3)O)* + H*", "rev-vdW-DF2": [-0.39, 1.23, 1.4, 3.4, 4.8], "r²SCAN+rVV10": [-0.42, 1.24, 1.3, 3.3, 4.8], "optB88-vdW": [-0.36, 1.29, 0.8, 2.9, 4.4], "RPBE": [-0.28, 1.53, -1.8, 0.8, 2.6], "bonds_at_the_saddle": "C–H 1.78 Å", "log10_prefactor": 14.2}], "SiH4*": [{"step": "SiH4* → SiH4(g)", "rev-vdW-DF2": [0.22, 0.22, 13.0, 13.1, 13.1], "r²SCAN+rVV10": [0.21, 0.21, 13.0, 13.1, 13.1], "optB88-vdW": [0.21, 0.21, 13.0, 13.1, 13.1], "RPBE": [-0.32, 0.0, 13.0, 13.1, 13.1], "log10_prefactor": 15.0}, {"step": "SiH4* → SiH3* + H*", "values": "as above"}], "H2*": [{"step": "H2* → H2(g)", "values": "as above"}, {"step": "H2* → 2 H*", "note": "Its top is the highest of several saddles.", "rev-vdW-DF2": [-0.77, 0.18, 8.2, 8.5, 8.7], "r²SCAN+rVV10": [-0.99, 0.16, 8.4, 8.7, 8.9], "optB88-vdW": [-0.72, 0.2, 8.0, 8.4, 8.6], "RPBE": [-0.57, 0.27, 7.2, 7.7, 8.1], "bonds_at_the_saddle": "H–H 0.77 Å", "log10_prefactor": 10.1}], "CH3CH(CH3)O*": [{"step": "CH3CH(CH3)O* → CH3C(CH3)O* + H*", "values": "as above"}]}, "the_precursor_alone": {"about": "One dose and purge of the precursor on the clean face at 400 °C, in rev-vdW-DF2's simulation.", "gases_given_off_less_taken_up_per_nm2": {"H2(g)": 5.2, "CH3C(CH3)O(g)": 2.3, "Ti(CH3CH(CH3)O)4(g)": -0.87}, "left_on_each_nm2": {"Si*": 3.8, "C*": 3.4, "O*": 1.1}, "one_of_its_routes": "TiSi2(s) + Ti(CH3CH(CH3)O)4(g) → 2 TiSi(s) + 4 CH3C(CH3)O(g) + 2 H2(g)", "steps": [{"step": "Ti(CH3CH(CH3)O)4(g) → Ti(CH3CH(CH3)O)4*", "values": "as above"}, {"step": "Ti(CH3CH(CH3)O)4* → Ti(CH3CH(CH3)O)3* + CH3CH(CH3)O*", "values": "as above"}, {"step": "Ti(CH3CH(CH3)O)3* → Ti(CH3CH(CH3)O)2* + CH3CH(CH3)O*", "values": "as above"}, {"step": "Ti(CH3CH(CH3)O)2* → Ti(CH3CH(CH3)O)* + CH3CH(CH3)O*", "values": "as above"}, {"step": "Ti(CH3CH(CH3)O)* → Ti(CH3C(CH3)O)* + H*", "values": "as above"}, {"step": "Ti(CH3C(CH3)O)* → Ti* + CH3C(CH3)O*", "values": "as above"}, {"step": "CH3CH(CH3)O* → CH3C(CH3)O* + H*", "times": "3", "values": "as above"}, {"step": "CH3C(CH3)O* → CH3C(CH3)O(g)", "times": "4", "values": "as above"}, {"step": "2 H* → H2*", "times": "2", "values": "as above"}, {"step": "H2* → H2(g)", "times": "2", "values": "as above"}, {"step": "Ti* → Ti(s)", "values": "as above"}, {"step": "TiSi2(s) → TiSi(s) + Si*", "times": "2", "reaction_energy_eV": {"rev-vdW-DF2": 0.1, "r²SCAN+rVV10": 0.0, "optB88-vdW": -0.03, "RPBE": 0.07}}, {"step": "1/2 Ti(s) + Si* → 1/2 TiSi2(s)", "times": "2", "values": "as above"}]}, "by_thermodynamics": {"about": "Each reactant's most favourable overall reaction by itself or with the film, whatever its rate, among the calculated solids and this network's gases, by rev-vdW-DF2's free energy at 300 °C.", "Ti(CH3CH(CH3)O)4": {"reaction": "13/3 TiSi2(s) + Ti(CH3CH(CH3)O)4(g) → 2 SiO2(s) + 20/3 SiC(s) + 16/3 TiC(s) + 14 H2(g)", "electronic energy, and free energy at 200, 300 and 400 °C with each gas at 1 bar, in eV": {"rev-vdW-DF2": [-6.44, -15.76, -17.06, -18.38], "r²SCAN+rVV10": [-7.43, -16.75, -18.05, -19.36], "optB88-vdW": [-8.14, -17.47, -18.76, -20.08], "RPBE": [-1.7, -11.02, -12.32, -13.64]}, "agreement": "The functionals agree on the sign at 300 °C, where they differ by up to 6.44 eV, or 39% of its mean size."}, "SiH4": {"reaction": "SiH4(g) → Si(s) + 2 H2(g)", "electronic energy, and free energy at 200, 300 and 400 °C with each gas at 1 bar, in eV": {"rev-vdW-DF2": [-0.24, -0.74, -0.84, -0.94], "r²SCAN+rVV10": [-0.18, -0.69, -0.78, -0.88], "optB88-vdW": [-0.2, -0.7, -0.8, -0.9], "RPBE": [0.0, -0.51, -0.6, -0.7]}, "agreement": "The functionals agree on the sign at 300 °C, where they differ by up to 0.24 eV, or 32% of its mean size."}, "H2": "none"}, "decomposition_in_the_gas": {"method": "Single points in Gaussian bases in our DFT code, on PBE0-D3(BJ) structures, for the single steps that a search with the learned potential OrbMol-v2 found likeliest. Saddles have transition-state theory's rates, and bonds that break without one a ceiling, from rejoining at every collision. The rates are for 10 Pa of the vapour in 100 Pa of N2, and are forward ones alone, so less is lost where the products rejoin. Surfaces, chains and routes of several steps aren't counted, and can be far faster. Against 5 measured rates of silanes' and aluminium alkyls' eliminations at high pressure, the rates were off by a mean factor of 18.1 in ωB97M-V, 19.8 in PBE0-D3(BJ) and 86.0 in r²SCAN-D4. As free-energy barriers, in ωB97M-V, 8 differences between them of over 0.2 eV (0.68 on average) were 29% off, and 100% had the right sign. So ωB97M-V missed our pass mark (tenfold, with differences under 50% off and 85% right in sign). No transition metal's rate was checked, nor the slowing at low pressure. These rates aren't in the simulation.", "Ti(CH3CH(CH3)O)4": {"fastest_at_400_°C": "Ti(CH3CH(CH3)O)4 → TiH(CH3CH(CH3)O)3 + CH3C(CH3)O", "log10 of the calculated channels' forward rate per second at 200, 300 and 400 °C": {"ωB97M-V": [-7.2, -3.5, -0.9], "PBE0-D3(BJ)": [-8.4, -4.5, -1.8], "r²SCAN-D4": [-7.6, -3.8, -1.2], "ωB97M(2)": [-7.8, -4.0, -1.3]}}, "SiH4": {"fastest_at_400_°C": "SiH4 → SiH2 + H2", "doubts": ["This molecule is one of the check's. At 837 °C and high pressure, ωB97M-V's rate for single molecules is 7.4 times too slow."], "log10 of the calculated channels' forward rate per second at 200, 300 and 400 °C": {"ωB97M-V": [-13.9, -9.4, -6.3], "PBE0-D3(BJ)": [-14.8, -10.2, -6.9], "r²SCAN-D4": [-15.2, -10.5, -7.2], "ωB97M(2)": [-14.9, -10.2, -7.0], "CCSD(T)": [-14.4, -9.8, -6.7]}}, "H2": {"fastest_at_400_°C": "H2 → 2 H", "log10 of a ceiling on the calculated channels' forward rate per second at 200, 300 and 400 °C": {"ωB97M-V": [-39.8, -31.6, -25.8], "PBE0-D3(BJ)": [-38.0, -30.1, -24.5], "r²SCAN-D4": [-39.4, -31.3, -25.6], "ωB97M(2)": [-39.8, -31.6, -25.8], "CCSD(T)": [-40.2, -31.9, -26.1]}}}}, "simulated_growth": {"about": "Simulated every 25 °C. Growth is the metal's atoms a nm² in the last cycle, and counts from 0.15. It's unlimited, as in chemical vapour deposition, if it's over 30 or if a dose of the precursor by itself still deposits over a quarter as much after 200 to 1,900 s of it, on the shared steps, which lack any traps or routes that this cycle's add. That deposit may then still be changing, by tenfold or more. What one reactant deposits otherwise is named at about that share, and etching is a net loss of the metal. Such rates assume an endless supply of gas. Self-limited growth needn't be saturated, since the cycle may clear the residues that stop a reactant by itself. A window is where growth is self-limited, the metal's share of the deposit is within 9 at.% of the film's, the precursor doesn't go on depositing with its residues, and no foreign solid is named. One is named only if it's favoured at the end of every dose (in unlimited growth, of the precursor's), among the elements and the incomplete set of compounds, nearly all binary, that were calculated. The face also has to hold over one atom a nm² of each of its foreign elements, even if only in whole ligands, so a solid may be favoured within a window too. Of several, the one that gains most for each of its atoms is named, though another may be more stable. All four functionals put every checked deposition from a halide, a carbonyl or RuO4 too far uphill, by about half of its enthalpy's mean size, so a lack of growth, or etching, may be false even where they agree.", "doubt": "Any metal from the precursor by itself grows at this compound face's rates, though it would soon cover the face, so such growth may be false. The precursor's carbon has no sink in the model's main runs, so any that stays shuts the face, and limits the growth by assumption. A lack of deposition by the precursor alone, or a window's upper end, is therefore no sign that it's stable. In the other limit, if its carbon can also become graphite with no barrier, which may be too easy, the precursor alone first goes on depositing at 200 °C in rev-vdW-DF2. Only bare C atoms and chains become graphite, so any other fragments can jam the face, and delay that by over 100 K.", "rev-vdW-DF2": {"°C": [100, 150, 200, 250, 300, 350, 400], "Ti in a cycle": [0, 0, 0, 0.0056, 0.021, 0.032, 0.029], "Si in a cycle": [0, 0, 0.0079, 0.011, 0.041, 0.064, 0.057], "Ti from the precursor alone, with no sink for its carbon": [0, 0, 0.028, 0, 0, 0, 0], "the same if its residues can form solids": [0, 0, 0.0082, 0.029, 0.053, 0.22, 0.29], "Ti from the precursor alone, if its residues can form solids, and its carbon graphite, with no barrier": [0, 0, 0.17, 2.4, 12, 48, 100], "still_changing_in_the_last_cycle": "175 and 525 °C", "C left in broken ligands by its first dose": [0.44, 4.1, 3.8, 3.5, 3.4, 3.4, 3.4], "at_400_°C_where_the_cycles_give_no_growth": {"left_on_each_nm2": {"Si*": 15, "C*": 3.4, "O*": 1.5}, "most_limiting_step": "CH3C(CH3)O* → CH3C(CH3)O(g), in the dose and purge of Ti(CH3CH(CH3)O)4. Its barrier on the bare face is 1.50 eV. Made ten times faster both ways, it raises the growth a few cycles later from 0.029 to 0.15, the most of 20 tried that pile up no residue. Over the last 20 of 200 more cycles the mean growth is 0.15 with that haste, and 0.028 without."}}, "r²SCAN+rVV10": {"°C": [100, 150, 200, 250, 300, 350, 400], "Ti in a cycle": [0, 0, 0, 0.0079, 0.0081, 0.03, 0.062], "Si in a cycle": [0, 0, 0.0065, 0.016, 0.016, 0.06, 0.12], "Ti from the precursor alone, with no sink for its carbon": [0, 0, 0.008, 0, 0, 0, 0], "the same if its residues can form solids": [0, 0, 0.0086, 0.033, 0.13, 0.071, 0.74], "Ti from the precursor alone, if its residues can form solids, and its carbon graphite, with no barrier": [0, 0, 0.023, 0.39, 3.7, 11, 40], "still_changing_in_the_last_cycle": "625 °C", "C left in broken ligands by its first dose": [0.2, 0.68, 3.5, 3.5, 3.4, 3.4, 3.4], "at_400_°C_where_the_cycles_give_no_growth": {"left_on_each_nm2": {"Si*": 15, "C*": 3.3, "O*": 1.7}, "most_limiting_step": "CH3C(CH3)O* → CH3C(CH3)O(g), in the dose and purge of Ti(CH3CH(CH3)O)4. Its barrier on the bare face is 1.57 eV. Made ten times faster both ways, it raises the growth a few cycles later from 0.062 to 0.19, the most of 18 tried that pile up no residue. Over the last 20 of 200 more cycles the mean growth is 0.18 with that haste, and 0.06 without."}}, "optB88-vdW": {"°C": [100, 150, 200, 250, 300, 350, 400], "Ti in a cycle": [0, 0, 0, 0, 0.0093, 0.014, 0.015], "Si in a cycle": [0, 0, 0.0053, 0.0071, 0.019, 0.028, 0.029], "Ti from the precursor alone, with no sink for its carbon": [0, 0, 0.0078, 0, 0, 0, 0], "the same if its residues can form solids": [0, 0, 0.026, 0.0088, 0.012, 0.045, 0.1], "Ti from the precursor alone, if its residues can form solids, and its carbon graphite, with no barrier": [0, 0, 0.071, 0.28, 4.6, 18, 42], "still_changing_in_the_last_cycle": "550 °C", "C left in broken ligands by its first dose": [0.047, 0.87, 3.8, 3.5, 3.4, 3.5, 3.5], "at_400_°C_where_the_cycles_give_no_growth": {"left_on_each_nm2": {"Si*": 15, "C*": 3.4, "O*": 1.4}, "most_limiting_step": "CH3C(CH3)O* → CH3C(CH3)O(g), in the dose and purge of Ti(CH3CH(CH3)O)4. Its barrier on the bare face is 1.57 eV. Made ten times faster both ways, it raises the growth a few cycles later from 0.015 to 0.071, the most of 21 tried that pile up no residue. Over the last 20 of 200 more cycles the mean growth is 0.07 with that haste, and 0.014 without."}}, "RPBE": {"°C": [100, 150, 200, 250, 300, 350, 400], "Ti in a cycle": [0, 0, 0, 0, 0, 0, 0], "Si in a cycle": [0, 0, 0, 0, 0.017, 0, 0], "Ti from the precursor alone, with no sink for its carbon": [0, 0, 0, 0, 0, 0, 0], "Ti from the precursor alone, if its residues can form solids, and its carbon graphite, with no barrier": [0, 0, 0, 0, 0, 0, 0], "still_changing_in_the_last_cycle": "325 °C", "C left in broken ligands by its first dose": [0, 0, 0, 0, 0, 0, 0], "at_400_°C_where_the_cycles_give_no_growth": {"left_on_each_nm2": {"Si*": 9.9}}}, "rev-vdW-DF2, if every adsorbate crowds every other": {"50 to 75 °C": "no growth of TiSi2, with solid SiO2 favoured", "100 °C": "no growth of TiSi2, with solid SiC favoured", "125 to 175 °C": "no growth of TiSi2, with solid C favoured", "200 °C": "no growth of TiSi2, with solid SiC favoured", "225 to 350 °C": "no growth of TiSi2", "375 to 475 °C": "no growth of TiSi2; the precursor by itself deposits more if its residues can form TiC", "500 to 650 °C": "no growth of TiSi2"}}, "one_simulated_cycle": {"about": "Cycle 100 of rev-vdW-DF2's simulation at 400 °C, on each nm². Only the largest amounts are given.", "doses": [{"dose": "Ti(CH3CH(CH3)O)4", "gases_given_off_less_taken_up": {"CH3C(CH3)O(g)": 0.11, "H2(g)": 0.068, "Ti(CH3CH(CH3)O)4(g)": -0.029}, "left_after_its_purge": {"Si*": 15, "C*": 3.4, "O*": 1.5}, "change_in_solids": {"TiSi2(s)": 0.028}}, {"dose": "SiH4", "gases_given_off_less_taken_up": {"H2(g)": 0.11, "SiH4(g)": -0.057}, "left_after_its_purge": {"Si*": 15, "C*": 3.4, "O*": 1.5}, "change_in_solids": {}}, {"dose": "H2", "gases_given_off_less_taken_up": {"H2(g)": -0.011, "C2H4(g)": 0.0056}, "left_after_its_purge": {"Si*": 15, "C*": 3.4, "O*": 1.5}, "change_in_solids": {}}]}, "simulated_window_up_to_400_°C": {"rev-vdW-DF2": "none", "r²SCAN+rVV10": "none", "optB88-vdW": "none", "RPBE": "none", "agreement": "No functional has one.", "rev-vdW-DF2, if every adsorbate crowds every other": "none"}}